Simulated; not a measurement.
{"formula": "K3PaNp2O9", "space_group": "C2", "property": "magnetic ground state among collinear orders", "method": {"name": "r²SCAN+U (U = 1 eV on Np)", "program": "dft", "known_error": "Our tests don't give its error for the magnetic order of a compound of Np or Pu, and it can choose the wrong order, or give one to a crystal that really has none."}, "notes": ["The moments are spins alone, and a site's is that within a sphere whose radius is about 0.4 of its atom's shortest bond.", "A label such as O5 counts that element's sites, in the structure's order.", "The values with spin–orbit coupling rest on a further run, with no atom moved and the spins started along c. All the others leave it out. A small change in an actinide's spin doesn't show that the coupling matters little.", "Few compounds of Pa have been made, so a missing competing phase is likelier than usual.", "The moments on neptunium are the spins alone, without the orbital moment, which opposes the spin and is usually as large or larger. The real moments on neptunium, and their order, may be quite different, or they may vanish.", "With spin–orbit coupling a gap in r²SCAN+U is usually too narrow, so it needn't be nearer the real one than the gap without."], "caution": "Some of these results are doubtful; see the notes after them.", "values": {"magnetic_order": "antiferromagnetic", "kind_of_order_is_decided_in_this_method": true, "net_moment_μB_per_formula_unit": 0.0, "site_moments_μB": {"Np": [1.77, -1.77], "O5": [0.08, -0.08], "O3": [0.07, -0.07]}, "with_spin_orbit": {"sizes_of_spin_moments_μB": {"Np": 1.64}}, "without_it_on_the_same_k_points": {"sizes_of_spin_moments_μB": {"Np": 1.77}}, "list_of_orders": [{"order": "the ground state's order (spins opposed in 1/3 of the Np–Np pairs at 4.30 Å and 5/9 at 6.12 Å)", "energy_meV_per_magnetic_atom": -1.2}, {"order": "spins opposed in 1/3 of the Np–Np pairs at 4.30 Å and 2/3 at 6.12 Å", "energy_meV_per_magnetic_atom": -0.7}, {"order": "spins opposed in none of the Np–Np pairs at 4.30 Å and 1/3 at 6.12 Å", "energy_meV_per_magnetic_atom": 0.0}, {"order": "parallel spins", "energy_meV_per_magnetic_atom": 0}, {"order": "spins opposed in all of the Np–Np pairs at 4.30 Å and 1/3 at 6.12 Å", "energy_meV_per_magnetic_atom": 4.4}]}, "structure": {"cell": {"a": 10.59, "b": 6.119, "c": 7.45, "beta": 90.1}, "sites": [["K", "2a", 0, 0, 0], ["K", "4c", 0.1663, 0.4967, 0.6683], ["Pa", "2b", 0, 0.9955, 0.5], ["Np", "4c", 0.1664, 0.4984, 0.1652], ["O", "2a", 0, 0.5126, 0], ["O", "4c", 0.0837, 0.2343, 0.331], ["O", "4c", 0.0873, 0.7293, 0.3326], ["O", "4c", 0.1644, 0.9877, 0.6709], ["O", "4c", 0.2455, 0.2763, 0.9985]], "relaxed_in": "r²SCAN+U (U = 1 eV on Np)", "starting_structure": "a calculated one from the Alexandria database"}, "ground_state": {"method": "r²SCAN+U", "program": "dft", "energy_above_hull_meV_per_atom": 24}, "notes_on_the_results": {"notes": ["By their coarse meshes of k-points, the list's energies can be several meV off.", "The crystal's relaxation began in space group P-3m1 with 15 atoms in the primitive cell, and didn't keep that symmetry.", "Spins are opposed in 1/3 of the Np–Np pairs at 4.30 Å and in 5/9 at 6.12 Å. The spins form (100) layers 1.8 to 3.5 Å apart, two up and two down. The pairs that O bridges at over 140° are Np–O–Np at 4.30 Å (174 to 175°), 1/3 opposed.", "This is the lowest state found from ten collinear starts. The list's distances and energies, per Np, are from rougher runs with fewer k-points, on the structure relaxed from parallel spins. With the full k-points, and relaxed only where that promised a gain, this state lies 1.1 meV per Np below parallel spins. Relaxing this order promised next to no gain, so its structure is the one to which the parallel start relaxed. The list leaves out further states, from +4.4 up.", "The electrons with a U may settle in several states, and this is the lowest that a search found in this cell. The orbitals with a U have less symmetry than the starting structure, and the atoms were free to follow. An order of f orbitals can distort a crystal far more here than it really does. A run that starts from free atoms' orbitals, with high parallel spins, ends instead in a metal. That lies 42 meV per atom above the lowest state that a search of the orbitals finds, with both on a starting guess that a learned potential had relaxed and DFT hadn't."]}}